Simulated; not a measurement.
{"formula": "C16H19NO2", "space_group": "P2_1", "property": "orbital make-up of the electronic states", "method": {"name": "r²SCAN+rVV10, with Löwdin's projections of the states", "program": "our DFT code", "known_error": "In our tests on 61 crystals, our DFT code and VASP agreed within 0.05 eV on a centre and 1 point on a share nine times in ten, but another choice of orbitals often changes a share by 10 to 60% of itself, and typically moves a centre by 0.1 eV, or by 0.3 for an early metal's d and 0.7 for a metal's p."}, "notes": ["Our DFT code projects the states on free atoms' orbitals, made orthogonal by Löwdin's method, and our own script averages over energy, so counts and shares are approximate.", "A shell's centre is the mean energy of the middle 80% of its filled states, over all its element's atoms, and its marks are the means around their 10% and 90% points. Its count includes its share of the bonds, so a formally empty shell has one too.", "What a shell has below the lowest energy that is counted, as in the 2s bands of N, O and F, is left out, so its count can be short.", "Energies are from the valence-band top, and states are counted down to −12 eV. A shell may have gaps between its marks, so its centre is a mean and needn't be a level. Weight in a distant band can pull a mark far out, and the centre too.", "The shares of the highest filled and the lowest empty state are means over any states that are degenerate with them. Those within 0.3 eV can differ, since a flatter band nearby can outweigh that state.", "The rest of the states lies in shells that aren't named, such as most elements' outer s, or in no orbital, as between the atoms.", "The remaining notes are on the crystal's structure and ground state.", "In a crystal of molecules, the gap in r²SCAN+rVV10 was typically 35 to 45% narrower than by G₀W₀ in our tests."], "values": {"filled_shells": {"C 2p": {"electrons_per_atom": 2.8, "centre_eV": -4.92, "lower_mark_eV": -9.1, "upper_mark_eV": -1.5}, "H 1s": {"electrons_per_atom": 0.7, "centre_eV": -5.61, "lower_mark_eV": -9.7, "upper_mark_eV": -2.9}, "O 2p": {"electrons_per_atom": 4.4, "centre_eV": -4.32, "lower_mark_eV": -8.0, "upper_mark_eV": -1.7}, "N 2p": {"electrons_per_atom": 3.5, "centre_eV": -3.71, "lower_mark_eV": -9.3, "upper_mark_eV": 0.0}}, "shares_within_0.3_eV_of_the_valence_band_top_percent": {"N 2p": 59, "C 2p": 18, "H 1s": 11, "O 2p": 4, "the rest": 8}, "shares_within_0.3_eV_of_the_conduction_band_bottom_percent": {"C 2p": 80, "O 2p": 7, "H 1s": 3, "N 2p": 1, "the rest": 8}, "shares_of_the_highest_filled_state_percent": {"N 2p": 57, "C 2p": 20, "H 1s": 11, "O 2p": 4, "the rest": 8}, "shares_of_the_lowest_empty_state_percent": {"C 2p": 85, "O 2p": 2, "H 1s": 2, "N 2p": 1, "the rest": 10}}, "structure": {"cell": {"a": 11.228, "b": 5.704, "c": 11.412, "beta": 117.45}, "sites": [["C", "2a", 0.0179, 0.0199, 0.1815], ["C", "2a", 0.0032, 0.3035, 0.881], ["C", "2a", 0.0681, 0.5961, 0.7693], ["C", "2a", 0.1092, 0.1627, 0.8923], ["C", "2a", 0.17, 0.5, 0.4566], ["C", "2a", 0.1764, 0.4589, 0.7832], ["C", "2a", 0.195, 0.2394, 0.8432], ["C", "2a", 0.215, 0.2956, 0.5528], ["C", "2a", 0.2725, 0.5483, 0.4311], ["C", "2a", 0.2809, 0.5583, 0.7483], ["C", "2a", 0.3012, 0.1578, 0.5052], ["C", "2a", 0.31, 0.5108, 0.1428], ["C", "2a", 0.3834, 0.3758, 0.5084], ["C", "2a", 0.4001, 0.6418, 0.8758], ["C", "2a", 0.4341, 0.4537, 0.6564], ["C", "2a", 0.4309, 0.8455, 0.2539], ["H", "2a", 0.063, 0.7449, 0.0797], ["H", "2a", 0.0525, 0.7666, 0.7222], ["H", "2a", 0.0791, 0.6024, 0.4256], ["H", "2a", 0.101, 0.129, 0.191], ["H", "2a", 0.1262, -0.0056, 0.9416], ["H", "2a", 0.1385, 0.2007, 0.5668], ["H", "2a", 0.2445, 0.0887, 0.4059], ["H", "2a", 0.2377, 0.7131, 0.6841], ["H", "2a", 0.2495, 0.5088, 0.1949], ["H", "2a", 0.2815, 0.6973, 0.3771], ["H", "2a", 0.2566, 0.6032, 0.0493], ["H", "2a", 0.2792, 0.1327, 0.853], ["H", "2a", 0.333, 0.3328, 0.1271], ["H", "2a", 0.3592, 0.0206, 0.5744], ["H", "2a", 0.3647, 0.7601, 0.9283], ["H", "2a", 0.4508, 0.6436, 0.664], ["H", "2a", 0.4628, 0.3572, 0.4793], ["H", "2a", 0.4489, 0.4926, 0.9402], ["H", "2a", 0.4735, 0.737, 0.8566], ["O", "2a", 0.3258, 0.9504, 0.2185], ["O", "2a", 0.4377, 0.622, 0.223], ["N", "2a", 0.3237, 0.3812, 0.6831]], "relaxed_in": "r²SCAN+rVV10", "starting_structure": "a measured one from the Crystallography Open Database"}, "ground_state": {"method": "r²SCAN+rVV10", "program": "our DFT code", "energy_above_hull_meV_per_atom": 192, "magnetic_order": "none"}, "notes_on_the_results": {"notes": ["The remaining notes are on the crystal's structure and ground state.", "Its volume ends 5% smaller than in the measured structure from which it began. The calculation leaves out thermal and zero-point expansion."]}, "run_times": {"this_property": ["Our DFT code, r²SCAN+rVV10 single point with density of states (76 atoms, 45 k-points, 360-point k-mesh for the density of states): 3.8 min on 16 vCPUs (AMD EPYC)."]}}